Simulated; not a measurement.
{"formula": "Rb2CuMnSe4", "space_group": "Fddd", "property": "magnetocrystalline anisotropy and orbital moments", "method": {"name": "r²SCAN with spin–orbit coupling, by second variation with a local stand-in for r²SCAN's exchange–correlation kernel in the spins' response", "program": "dft", "known_error": "Our tests hardly cover such a crystal, and so don't give its error."}, "notes": ["These values belong to the calculated collinear order, which may well not be the real one, and another order would have others.", "Orbital moments are means over a site's atoms, within atomic spheres, in second variation, and positive where parallel to the atom's spin.", "The finest k-mesh has 320 points, with 242 empty bands and a smearing of 0.05 eV.", "The anisotropy is for 0 K, and includes the dipolar energy. We haven't tested the orbital moments against measurements.", "The remaining notes are on the crystal's structure and ground state.", "r²SCAN+rVV10 can choose the wrong magnetic order, or give one to a crystal that really has none."], "caution": "Some of these results are doubtful; see the notes after them.", "structure": {"origin_choice": 2, "cell": {"a": 5.772, "b": 13.309, "c": 23.503}, "sites": [["Rb", "16g", 0.125, 0.125, 0.4436], ["Cu", "8a", 0.125, 0.125, 0.125], ["Mn", "8b", 0.125, 0.125, 0.625], ["Se", "32h", 0.1099, 0.2784, 0.9308]], "relaxed_in": "r²SCAN+rVV10", "starting_structure": "a calculated one from the Alexandria database"}, "values": {"anisotropy_constant_MJ_per_m3": 0.095, "anisotropy_energy_meV_per_magnetic_atom": 0.13, "easy_axis": "b", "hard_axis": "a", "direction_is_clear_of_the_known_error": null, "spin_magnetisation_T": 0.1, "orbital_moments_μB": {"spins along b": {"Cu": 0.022, "Mn": 0.016, "Se": 0.002}, "spins along c": {"Cu": 0.02, "Mn": 0.016, "Se": 0.001}}}, "ground_state": {"method": "r²SCAN+rVV10", "program": "dft", "energy_above_hull_meV_per_atom": 59, "magnetic_order": "ferromagnetic", "kind_of_order_is_decided_in_this_method": false}, "notes_on_the_results": {"notes": ["These values may be far off, even in sign, since it is an insulator whose Cu has 5 of one spin's d orbitals, and 5 of the other's, over 80% full.", "Spin–orbit coupling is added to the collinear state by second variation. In r²SCAN the spin moments within atomic spheres are Cu −0.15, Mn 2.54, Se −0.09 μB. Without spin–orbit coupling, and on a rough k-mesh, the gap is about 0.2 eV.", "The easiest direction comes out as b. Spins along c cost 0.134 meV per magnetic atom more, and along a, the hardest, 0.330. The barrier between the first two is K = 0.095 MJ/m³, to within about 0.001 from the k-points and their smearing. In our tests on insulators semilocal functionals have missed by as much as this K, so which direction is easiest is in some doubt.", "In meV per magnetic atom, the energy along c less that along b is made of +0.133 from spin–orbit coupling in second variation and +0.000 from the dipolar fields of every atom's moment, an anion's too (without a sample's shape). Half the change in each element's spin–orbit energy is Rb +0.001, Cu +0.016, Mn +0.003, Se +0.116. That splits what two elements cause together equally between them, and would add up to the first part if second order were exact.", "The anisotropy field 2|K|/M would be 2.31 T and the hardness 3.34, but no field, magnetic hardness or energy product is given as a value where μ₀M is under 0.2 T.", "The remaining notes are on the crystal's structure and ground state.", "The magnetic order is undecided, since the lowest states are too close to rank with confidence.", "The gap depends on the order: in r²SCAN+rVV10 and on the same k-points, another state, with opposed spins and no net moment, has a gap that is 0.11 eV wider.", "Calculated moments can open a gap as narrow as this crystal's in one that is really a metal, as r²SCAN's do in TaSe₂, though a real gap may also be wider."]}, "run_times": {"this_property": ["r²SCAN single point with force-theorem magnetic anisotropy, 2 runs (16 atoms, 40 k-points, spin-polarised): 72 s and 4.4 min (320-point k-mesh for the non-self-consistent bands) on 16 vCPUs (Intel Xeon).", "pymatgen, Ewald sums of magnetic dipoles: 1 s on 4 vCPUs (Intel Xeon).", "Together these used 90 vCPU-minutes."]}}